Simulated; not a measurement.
{"formula": "V2GeC", "space_group": "P6_3/mmc", "property": "surface energy and work function", "of": {"face": "(0 0 0 1)", "terminations": ["V, with C at 1.07 Å beneath it as cut", "Ge, with V at 1.94 Å beneath it as cut"]}, "method": {"name": "r²SCAN on a slab", "program": "dft", "known_error": "In our r²SCAN tests, work functions were 0.2 eV too low on average and up to 0.7 (37 faces of 16 crystals), and five elements' mean surface energies within 21% of measurement; compounds' are untested."}, "notes": ["The surface stress is rough: in our test on one face of a metal, it went from 0.8 to 1.9 N/m with the mesh and the thickness.", "The cut breaks 38.5 V–Ge (2.60 Å) bonds per nm², for the two new faces together.", "The slab's two sides differ, so its energy and stress are their means, and any pair of numbers is in the order of the terminations.", "The slab is bare and stoichiometric. A learned potential (PET-OMat) chose its cut and starting positions, from which r²SCAN relaxed it, with its middle held. A reconstruction may have been missed, and no other thickness was tried."], "values": {"mean_surface_energy_J_per_m2": 2.36, "work_function_eV": [4.65, 5.46], "mean_tensile_surface_stress_averaged_over_directions_N_per_m": 3.3, "outer_atoms_move_out_from_slab_middle_A": [{"V": -0.05}, {"Ge": 0.22}]}, "structure": {"cell": {"a": 3.001, "c": 12.031}, "sites": [["V", "4f", "1/3", "2/3", 0.5888], ["Ge", "2c", "1/3", "2/3", 0.25], ["C", "2a", 0, 0, 0]], "relaxed_in": "r²SCAN", "starting_structure": "a calculated one from the Materials Project", "slab": {"atoms": 8, "thickness_A": 12.0, "surface_cell": {"a": 3.0, "b": 3.0, "gamma": 120.0}}}, "ground_state": {"method": "r²SCAN", "program": "dft", "energy_above_hull_meV_per_atom": 0, "magnetic_order": "none"}, "run_times": {"this_property": ["The learned potential PET-OMat, first guess at the structure, which DFT may not use (8 atoms): 9 s on 4 vCPUs (AMD EPYC).", "The learned potential PET-OMat, screening and relaxations of candidate slabs, 3 runs (at most 112 atoms): from 23 s (1 face) to 3.6 min (13 faces) on 16 vCPUs (AMD EPYC), summing to 5.4 min.", "r²SCAN relaxation in a fixed cell, 2 runs (cell with vacuum, 5 steps): 10 s (8 atoms, 144 k-points) and 87 s (32 atoms, 36 k-points) on 4 vCPUs.", "r²SCAN relaxation in a fixed cell (40 atoms, 36 k-points, cell with vacuum, 6 steps): 6 s on one H100 GPU.", "r²SCAN single point, 5 runs: from 22 s (8 atoms, 324 k-points, cell with vacuum) to 3.3 min (32 atoms, 90 k-points, cell with vacuum) on 4 vCPUs, summing to 8.9 min.", "r²SCAN single point (40 atoms, 90 k-points, cell with vacuum): 6 s on one H100 GPU.", "Together these used 2.2 vCPU-hours and 13 s of an H100.", "These runs were for 3 cuts of its faces together."]}}